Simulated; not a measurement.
{"material": "TaGe₂ on H-terminated diamond(111)", "family": "contacts to diamond", "design": {"semiconductor": "diamond", "face": "(111)", "contact": "TaGe2", "termination": "H"}, "name": "TaGe₂ on H-terminated diamond(111)", "semiconductor": "diamond", "semiconductor_face": "(111)", "contact": "TaGe2", "contact_structure": "CrSi₂ type", "contact_space_group": "P6_222", "spin": "none, so any magnetic order is left out", "terminating_element": "H", "segregated_element": null, "method": "Periodic cells of alternating semiconductor and contact, each with two interfaces and its own orientation of the contact, which takes the strain. The learned potential PET-MAD chose each cell's endings and arrangement. Our DFT code then relaxed all but the semiconductor's middle in r²SCAN (PAW, 480 eV). A barrier joins r²SCAN's Fermi level to the bulk's HSE06 band edges through the electrostatic potential in that middle, with spin–orbit coupling in the valence edge. It and the interface energy are means of the cell's two interfaces. The interface energy is against the bulk semiconductor and the strained contact, whose strain energy is the learned potential's, at the chemical potentials given, which are in the middle of any range that is left free, and against the pure element for any added atoms. That with no reservoir has each cell at the potentials that favour it least, of those that the two crystals allow. A relaxation has settled once its forces are under 0.12 eV/Å and the next step promises under 0.03 eV, or once they are under 0.35 eV/Å and two steps have gained under 0.03 eV.", "check_against_measurements": {"summary": "This method failed its comparison with measurements on such contacts. Against published hole barriers of 38 contacts on bare or terminated diamond, it was 0.62 eV off (root mean square), and 0.31 eV too high on average. The difference between two contacts or terminations was 0.66 eV off, which ties with the 0.67 eV of predicting none. Compounds and interface energies are unchecked. That comparison came before terminated faces were made to keep their order, and a rerun of most of those cases was no better. The calculated gap is 5.30 eV, against a measured 5.47 (as quoted by Baumann and Nemanich, Journal of Applied Physics 83, 2072, 1998). So these values are this method's, and aren't known to be a real contact's.", "properties": {}}, "notes": ["with one cell, the barrier is that of the arrangement found, and another search could give a different one", "every interface is clean and at 0 K; the search lets the outer 3 to 4 Å of each crystal mix, which for a reactive metal can take up most or all of the contact, as that may be only 11 Å thick", "the search is short and can miss the lowest arrangement, and the barriers have no image lowering or band bending", "the k-mesh is shifted to leave out the zone's centre, so states at a band's very edge aren't sampled; a negative barrier means that the Fermi level lies in the band, and its size is rough", "VASP supplied the band edges' small steps from the k-mesh to the true extrema, and the spin–orbit shift", "each face has one terminating atom for each of its outer atoms, and the search favoured arrangements that keep that layer on it under the contact"], "caution": "Some of these results are doubtful; see the notes after them.", "electron_barrier_eV": 4.79, "hole_barrier_eV": 0.51, "hse06_band_gap_eV": 5.3, "interface_energy_J_per_m2": 0.81, "interface_energy_with_no_reservoir_J_per_m2": 0.81, "values_are": "means over the cells", "cells_without_a_result": 0, "barrier_standard_error_eV": 0.14, "barrier_standard_error_is": "from the 0.14 eV by which such a contact's cells usually scatter", "chemical_potentials_against_the_elements_eV": {"C": 0.0, "Ta": -0.3, "Ge": -0.15}, "cells": [{"contact_face": "(0001)", "contact_strains_percent": [1.3, 1.3], "area_angstrom2": 22.0, "formula": "C80H8Ge16Ta8", "electron_barrier_eV": 4.79, "hole_barrier_eV": 0.51, "interface_energy_J_per_m2": 0.81, "rough_electron_barriers_at_the_semiconductors_upper_and_lower_faces_from_the_field_in_its_middle_eV": [4.84, 4.74], "k_mesh": [6, 6, 1], "largest_force_eV_per_angstrom": 0.114, "relaxation_settled": true, "thickest_mixed_layer_angstrom": 0.0, "contact_atoms": 24, "contact_atoms_over_3.6_angstrom_from_the_semiconductors": 24, "structure_from_the_learned_potential": {"lattice_angstrom": [[5.035, 0.0, 0.0], [-2.518, 4.361, 0.0], [0.32, 0.898, 42.9]], "species": ["Ge", "Ge", "Ta", "Ta", "Ge", "Ge", "H", "H", "H", "H", "C", "C", "C", "C", "C", "C", "C", "C", "C", "C", "C", "C", "C", "C", "C", "C", "C", "C", "C", "C", "C", "C", "C", "C", "C", "C", "C", "C", "C", "C", "C", "C", "C", "C", "C", "C", "C", "C", "C", "C", "C", "C", "C", "C", "C", "C", "C", "C", "C", "C", "C", "C", "C", "C", "C", "C", "C", "C", "C", "C", "C", "C", "C", "C", "C", "C", "C", "C", "C", "C", "C", "C", "C", "C", "C", "C", "C", "C", "C", "C", "H", "H", "H", "H", "Ge", "Ge", "Ta", "Ta", "Ge", "Ge", "Ge", "Ta", "Ge", "Ge", "Ta", "Ge", "Ta", "Ge", "Ge", "Ge", "Ta", "Ge"], "cartesian_positions_angstrom": [[-1.156, 2.839, -16.926], [3.726, -0.003, -16.923], [1.285, 1.419, -16.935], [2.55, 3.604, -14.895], [0.001, 2.13, -14.591], [2.561, 0.718, -14.578], [-1.267, 2.178, -11.609], [-0.009, 0.014, -11.608], [2.508, 0.0, -11.605], [1.249, 2.18, -11.61], [3.77, 2.181, -10.507], [-0.009, 4.361, -10.503], [1.249, 2.184, -10.508], [2.512, 4.363, -10.503], [3.77, 0.727, -10.021], [-0.008, 2.908, -10.015], [2.51, 2.907, -10.019], [1.252, 0.732, -10.016], [3.776, 0.725, -8.474], [0.002, 2.901, -8.472], [2.518, 2.904, -8.473], [1.257, 0.722, -8.469], [-0.002, 1.449, -7.958], [1.259, 3.632, -7.959], [-1.257, 3.628, -7.958], [2.517, 1.45, -7.959], [-1.261, 3.633, -6.418], [1.256, 3.636, -6.418], [2.513, 1.457, -6.416], [-0.004, 1.456, -6.416], [1.254, 2.183, -5.905], [2.514, 0.0, -5.906], [2.517, 4.36, -5.907], [3.772, 2.183, -5.902], [1.261, 2.177, -4.368], [-0.002, 4.358, -4.365], [-1.259, 2.175, -4.363], [5.034, -0.003, -4.365], [1.258, 0.724, -3.853], [0.0, 2.904, -3.855], [3.774, 0.722, -3.854], [2.519, 2.903, -3.852], [1.259, 0.727, -2.313], [0.0, 2.907, -2.313], [3.777, 0.727, -2.313], [2.518, 2.907, -2.313], [2.518, 1.454, -1.799], [1.259, 3.634, -1.799], [0.0, 1.454, -1.799], [-1.259, 3.634, -1.799], [2.518, 1.454, -0.257], [1.259, 3.634, -0.257], [0.0, 1.454, -0.257], [-1.259, 3.634, -0.257], [-1.259, 2.18, 0.257], [-2.518, 4.361, 0.257], [1.259, 2.18, 0.257], [0.0, 4.361, 0.257], [-1.259, 2.18, 1.799], [-2.518, 4.361, 1.799], [1.259, 2.18, 1.799], [0.0, 4.361, 1.799], [0.0, 2.907, 2.313], [1.259, 0.727, 2.313], [2.518, 2.907, 2.313], [3.777, 0.727, 2.313], [0.001, 2.908, 3.856], [1.259, 0.727, 3.852], [2.518, 2.908, 3.854], [3.777, 0.728, 3.854], [-1.258, 3.635, 4.367], [0.001, 1.455, 4.368], [2.517, 1.454, 4.369], [1.26, 3.635, 4.366], [2.519, 1.452, 5.907], [0.002, 1.452, 5.908], [-1.259, 3.636, 5.908], [1.26, 3.634, 5.908], [0.001, -0.0, 6.423], [3.778, 2.18, 6.418], [2.519, 0.0, 6.422], [1.261, 2.18, 6.419], [1.26, 2.178, 7.966], [3.778, 2.179, 7.966], [0.001, 4.356, 7.968], [5.036, -0.004, 7.969], [2.52, 2.905, 8.452], [3.777, 0.725, 8.453], [0.0, 2.904, 8.451], [1.259, 0.723, 8.45], [3.772, 0.727, 9.555], [2.519, 2.905, 9.555], [-0.0, 2.905, 9.552], [1.258, 0.723, 9.553], [4.116, 0.9, 12.432], [-0.915, 3.749, 12.478], [1.612, 2.317, 12.77], [0.339, 0.133, 14.805], [0.279, 3.086, 14.799], [2.938, 1.534, 14.796], [1.59, 3.76, 17.025], [-0.915, 2.316, 17.054], [1.619, 0.87, 17.026], [4.107, 0.85, 19.266], [1.605, 2.318, 19.277], [-0.894, 3.786, 19.268], [0.343, 0.136, 21.496], [2.861, 1.567, 21.506], [0.351, 3.064, 21.507], [1.606, 3.785, 23.743], [-0.913, 2.315, 23.721], [1.605, 0.846, 23.745]]}, "structure_relaxed_in_r2scan": {"lattice_angstrom": [[5.035, 0.0, 0.0], [-2.518, 4.361, 0.0], [0.354, 0.844, 43.115]], "species": ["Ge", "Ge", "Ta", "Ta", "Ge", "Ge", "H", "H", "H", "H", "C", "C", "C", "C", "C", "C", "C", "C", "C", "C", "C", "C", "C", "C", "C", "C", "C", "C", "C", "C", "C", "C", "C", "C", "C", "C", "C", "C", "C", "C", "C", "C", "C", "C", "C", "C", "C", "C", "C", "C", "C", "C", "C", "C", "C", "C", "C", "C", "C", "C", "C", "C", "C", "C", "C", "C", "C", "C", "C", "C", "C", "C", "C", "C", "C", "C", "C", "C", "C", "C", "C", "C", "C", "C", "C", "C", "C", "C", "C", "C", "H", "H", "H", "H", "Ge", "Ge", "Ta", "Ta", "Ge", "Ge", "Ge", "Ta", "Ge", "Ge", "Ta", "Ge", "Ta", "Ge", "Ge", "Ge", "Ta", "Ge"], "cartesian_positions_angstrom": [[-1.149, 2.91, -16.948], [3.694, 0.044, -16.966], [1.267, 1.482, -17.087], [2.52, 3.665, -14.946], [0.18, 2.042, -14.538], [2.468, 0.882, -14.578], [-1.258, 2.176, -11.616], [-0.004, -0.002, -11.616], [2.512, 0.002, -11.613], [1.253, 2.176, -11.611], [3.774, 2.18, -10.513], [-0.003, 4.358, -10.511], [1.256, 2.179, -10.51], [2.513, 4.359, -10.51], [3.772, 0.727, -10.024], [-0.002, 2.905, -10.021], [2.515, 2.905, -10.022], [1.256, 0.724, -10.022], [3.772, 0.726, -8.475], [-0.006, 2.907, -8.473], [2.513, 2.907, -8.474], [1.255, 0.726, -8.473], [-0.004, 1.453, -7.962], [1.255, 3.633, -7.96], [-1.264, 3.634, -7.96], [2.514, 1.453, -7.963], [-1.26, 3.632, -6.419], [1.257, 3.633, -6.418], [2.517, 1.452, -6.421], [-0.002, 1.453, -6.42], [1.258, 2.178, -5.906], [2.516, -0.002, -5.905], [2.517, 4.359, -5.908], [3.775, 2.179, -5.905], [1.259, 2.179, -4.364], [0.0, 4.36, -4.364], [-1.259, 2.18, -4.364], [5.037, -0.001, -4.367], [1.26, 0.725, -3.852], [0.0, 2.906, -3.854], [3.778, 0.725, -3.854], [2.518, 2.906, -3.853], [1.259, 0.727, -2.313], [0.0, 2.907, -2.313], [3.777, 0.727, -2.313], [2.518, 2.907, -2.313], [2.518, 1.454, -1.799], [1.259, 3.634, -1.799], [0.0, 1.454, -1.799], [-1.259, 3.634, -1.799], [2.518, 1.454, -0.257], [1.259, 3.634, -0.257], [0.0, 1.454, -0.257], [-1.259, 3.634, -0.257], [-1.259, 2.18, 0.257], [-2.518, 4.361, 0.257], [1.259, 2.18, 0.257], [0.0, 4.361, 0.257], [-1.259, 2.18, 1.799], [-2.518, 4.361, 1.799], [1.259, 2.18, 1.799], [0.0, 4.361, 1.799], [0.0, 2.907, 2.313], [1.259, 0.727, 2.313], [2.518, 2.907, 2.313], [3.777, 0.727, 2.313], [-0.001, 2.906, 3.853], [1.259, 0.725, 3.854], [2.518, 2.905, 3.854], [3.776, 0.725, 3.854], [-1.259, 3.632, 4.368], [-0.0, 1.452, 4.366], [2.518, 1.452, 4.368], [1.259, 3.631, 4.365], [2.516, 1.453, 5.91], [-0.001, 1.452, 5.908], [-1.26, 3.633, 5.909], [1.258, 3.632, 5.906], [-0.002, -0.002, 6.421], [3.776, 2.179, 6.421], [2.518, -0.002, 6.42], [1.257, 2.179, 6.42], [1.26, 2.18, 7.969], [3.776, 2.181, 7.969], [0.0, 4.362, 7.968], [5.036, 0.0, 7.968], [2.518, 2.907, 8.456], [3.777, 0.727, 8.453], [0.001, 2.908, 8.452], [1.259, 0.727, 8.455], [3.778, 0.726, 9.555], [2.519, 2.912, 9.56], [0.0, 2.906, 9.556], [1.258, 0.726, 9.557], [4.285, 0.886, 12.445], [-1.113, 3.837, 12.411], [1.636, 2.316, 12.806], [0.373, 0.142, 14.947], [0.301, 3.124, 14.808], [2.949, 1.525, 14.826], [1.581, 3.758, 17.107], [-0.89, 2.323, 17.142], [1.668, 0.885, 17.115], [4.12, 0.847, 19.355], [1.624, 2.323, 19.376], [-0.872, 3.796, 19.357], [0.365, 0.142, 21.595], [2.874, 1.565, 21.615], [0.371, 3.077, 21.613], [1.616, 3.819, 23.858], [-0.895, 2.324, 23.829], [1.63, 0.821, 23.865]]}}], "notes_on_the_results": {"notes": ["at hole barriers under 0.59 eV the Fermi level is inside r²SCAN's own valence band, whose holes may hold the barrier up"]}, "run_times": ["structure search with the learned potential PET-MAD (112 atoms): 856 s on 16 vCPUs (AMD EPYC).", "r²SCAN relaxation in our DFT code (112 atoms): 209 s on 16 vCPUs (AMD EPYC).", "r²SCAN single point in our DFT code (112 atoms): 299 s on 16 vCPUs (Intel Xeon)."]}